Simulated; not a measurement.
{"formula": "Ni2ZrAl", "space_group": "Fm-3m", "property": "relaxed structure and ground state", "method": {"name": "PBE0", "program": "dft", "in_general": "The crystal is relaxed with density functional theory in a plane-wave PAW code, using PBE0, a hybrid functional with a quarter of exact exchange, with spin. DFT starts from a learned potential's guess (PET-MAD or PET-OMat) where that lies near the starting structure, and from the starting structure too where the guess goes far. A few collinear magnetic orders are tried wherever a moment survives, and the relaxation keeps the starting symmetry unless such an order lowers it. All this is at 0 K, for perfectly ordered crystals, without zero-point energy, spin–orbit coupling, a Hubbard U or long-range dispersion forces. Here r²SCAN relaxes each crystal first and searches its magnetic orders. PBE0 then relaxes it again on a coarser k-mesh, and its energy is corrected to the usual mesh by the change that r²SCAN shows between the two. In HSE06, where we tested it, that leaves an error of about 2 meV per atom in an insulator, and up to 20 in a metal. Where both functionals give a crystal no moments and a gap of over 0.15 eV, and r²SCAN shows that the coarser mesh displaces its structure, that is corrected in the same way.", "caveats": ["Elemental Ni's magnetic order and energy are in doubt, since its d orbitals have several states. In our tests in HSE06, a ferromagnet of lower symmetry lay 0.05 eV per atom below the cubic one that was compared."]}, "notes": ["PBE0 began from r²SCAN's result, and ran on a coarser k-mesh. Its energy is corrected to the usual mesh by the change that r²SCAN shows between the two, which in a metal leaves it uncertain by 5 to 20 meV per atom.", "Elemental Ni's magnetic order and energy are in doubt, since its d orbitals have several states. In our tests in HSE06, a ferromagnet of lower symmetry lay 0.05 eV per atom below the cubic one that was compared."], "values": {"volume_Å3_per_atom": 14.06, "density_g_per_cm3": 6.96, "formation_energy_eV_per_atom": -0.629, "band_gap_eV": 0.0, "magnetic_order": "none"}, "structure": {"cell": {"a": 6.082}, "sites": [["Ni", "8c", 0.25, 0.25, 0.25], ["Zr", "4a", 0, 0, 0], ["Al", "4b", 0.5, 0.5, 0.5]], "relaxed_in": "PBE0", "starting_structure": "a calculated one from the Materials Project", "before_relaxation": {"space_group": "Fm-3m", "cell": {"a": 6.08}, "sites": [["Ni", "8c", 0.25, 0.25, 0.25], ["Zr", "4a", 0, 0, 0], ["Al", "4b", 0.5, 0.5, 0.5]]}}, "notes_on_the_results": {"notes": ["Relaxed Ni₂ZrAl: space group Fm-3m, 4 atoms in the primitive cell, 14.06 Å³ per atom, 6.96 g/cm³", "Neighbours: Ni has 4 Zr at 2.63 Å, 4 Al at 2.63 Å and 6 Ni at 3.04 Å. Zr has 8 Ni at 2.63 Å and 6 Al at 3.04 Å. Al has 8 Ni at 2.63 Å and 6 Zr at 3.04 Å.", "Formation energy: −0.629 eV per atom, from fcc Ni (space group Fm-3m, antiferromagnetic in the lowest state that our search found in PBE0, unlike the real metal), hcp Zr (space group P6_3/mmc) and fcc Al (space group Fm-3m).", "Magnetism: no moments. No lower state with moments came from a search in r²SCAN, or from a start with high spins in PBE0.", "r²SCAN had relaxed the crystal to 14.07 Å³ per atom.", "Band gap (PBE0): none, so it is a metal."]}, "run_times": {"this_calculation": ["r²SCAN single point, 17 runs: from 4 s (4 atoms, 7×7×7 k-mesh) to 16 s (8 atoms, 256 k-points, spin-polarised, light settings) on 4 vCPUs (AMD EPYC), summing to 2.3 min.", "r²SCAN relaxation, 2 runs (4 atoms, 4 steps): 7 s (9×9×9 k-mesh) and 13 s (16×16×16 k-mesh) on 4 vCPUs (AMD EPYC).", "PBE0 single point, 3 runs (4 atoms, 7×7×7 k-mesh): from 56 s to 96 s (spin-polarised) on 16 vCPUs (AMD EPYC), summing to 3.5 min.", "PBE0 relaxation (4 atoms, 7×7×7 k-mesh, 3 steps): 53 s on 16 vCPUs (AMD EPYC).", "Together these used 81 vCPU-minutes."]}}